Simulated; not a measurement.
{"formula": "Cu3Au", "space_group": "Pm-3m", "property": "relaxed structure and ground state", "method": {"name": "PBE", "program": "dft", "in_general": "The crystal is relaxed with density functional theory in a plane-wave PAW code, using PBE, a GGA functional, with spin. DFT starts from a learned potential's guess (PET-MAD or PET-OMat) where that lies near the starting structure, and from the starting structure too where the guess goes far. A few collinear magnetic orders are tried wherever a moment survives, and the relaxation keeps the starting symmetry unless such an order lowers it. All this is at 0 K, for perfectly ordered crystals, without zero-point energy, spin–orbit coupling, a Hubbard U or long-range dispersion forces.", "caveats": ["It also exists as a random alloy. This is the ordered form, which has the same cubic axes."]}, "values": {"volume_Å3_per_atom": 13.5, "density_g_per_cm3": 11.92, "formation_energy_eV_per_atom": -0.04, "band_gap_eV": 0.0, "magnetic_order": "none"}, "structure": {"cell": {"a": 3.78}, "sites": [["Cu", "3c", 0, 0.5, 0.5], ["Au", "1a", 0, 0, 0]], "relaxed_in": "PBE", "starting_structure": "a measured one from the Crystallography Open Database", "before_relaxation": {"space_group": "Pm-3m", "cell": {"a": 3.74}, "sites": [["Cu", "3c", 0, 0.5, 0.5], ["Au", "1a", 0, 0, 0]]}}, "measured": ["Measured at an unlisted temperature: a = 3.740 Å (Crystal Structures, page 89, 1973; COD 9013496). The relaxed volume is 3.2% larger."], "notes_on_the_results": {"notes": ["Relaxed Cu₃Au: space group Pm-3m, 4 atoms in the primitive cell, 13.50 Å³ per atom, 11.92 g/cm³", "Neighbours: Cu has 8 Cu at 2.67 Å and 4 Au at 2.67 Å [cuboctahedron]. Au has 12 Cu at 2.67 Å [cuboctahedron]. The shortest Au–Au distance is 3.78 Å.", "Formation energy: −0.040 eV per atom, from fcc Cu (space group Fm-3m) and fcc Au (space group Fm-3m).", "Magnetism: no moments. No lower state came from starting with parallel spins.", "Band gap (PBE): none, so it is a metal. The density of states at the Fermi level, averaged over about 0.1 eV, is 0.28 per eV per atom."]}, "run_times": {"this_calculation": ["PBE single point, 4 runs (4 atoms): from 3 s (9×9×9 k-mesh, light settings) to 4 s (9×9×9 k-mesh, spin-polarised, light settings) on 4 vCPUs (AMD EPYC), summing to 15 s.", "PBE relaxation, 2 runs (4 atoms, 5 steps): 6 s (686 k-points) and 10 s (4,000 k-points) on 4 vCPUs (AMD EPYC).", "PBE single point with band energies (4 atoms, 864 k-points, bands at 140 k-points): 8 s on 4 vCPUs (AMD EPYC).", "Together these used 2.6 vCPU-minutes."]}}